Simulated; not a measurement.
{"formula": "Ba3Lu4O9", "space_group": "R3", "property": "point defect", "of": {"defect": "Lu vacancy", "site": ["Lu", "3a", 0, 0, 0.4233]}, "method": {"name": "r²SCAN supercell at one k-point, searched from several starting structures in PBEsol, corrected for its size, and set against HSE06's band edges", "program": "VASP 6.6.1, with our DFT code for the band edges and the permittivity, and pydefect 0.10.1 for the correction", "known_error": "This sort of defect wasn't checked systematically, but donors' levels deeper than 0.1 eV were 0.4 eV from measured ones on average, and anion vacancies' 0.6 eV; formation energies were 0.5 eV off for Schottky and Frenkel pairs, nearly all in halides, and a like calculation of neutral oxygen vacancies was 0.8 eV off."}, "notes": ["Only the nearest neighbours are listed, so longer bonds may be left out. An element's sites are numbered in the order in which the structure lists them.", "The remaining notes are on the crystal's structure and ground state.", "The gap in r²SCAN is typically 20 to 30% too narrow, by our tests."], "caution": "Some of these results are doubtful; see the notes after them.", "values": {"stable_charges": null, "transition_levels": null, "formation_energy_with_fermi_level_at_valence_band_top_eV": null, "formation_energy_with_fermi_level_in_mid_gap_eV": null}, "structure": {"cell": {"a": 5.999, "c": 24.866}, "sites": [["Ba", "3a", 0, 0, 0], ["Ba", "3a", 0, 0, 0.1617], ["Ba", "3a", 0, 0, 0.5829], ["Lu", "3a", 0, 0, 0.2987], ["Lu", "3a", 0, 0, 0.4233], ["Lu", "3a", 0, 0, 0.7373], ["Lu", "3a", 0, 0, 0.8623], ["O", "9b", 0.0009, 0.5412, 0.5808], ["O", "9b", 0.0137, 0.443, 0.0247], ["O", "9b", 0.1134, 0.7646, 0.4683]], "relaxed_in": "r²SCAN", "starting_structure": "a calculated one from the Materials Project"}, "ground_state": {"method": "r²SCAN", "program": "our DFT code", "energy_above_hull_meV_per_atom": 0, "magnetic_order": "none"}, "notes_on_the_results": {"notes": ["Charges from +3 to −3 were calculated, in a supercell of 64 atoms whose images lie 10.8 Å apart. There, at one mean-value k-point, away from Γ, VASP relaxed 118 defect structures with PBEsol, and then, with r²SCAN, the best at each charge that the defect held. A relaxation stops, often at its first step in the second functional, once it is predicted to gain under 4 meV more in the first or 8 meV in the second, and that gain is counted. One that runs out of steps may have up to 50 meV left. The size correction (after Kumagai and Oba) uses a static permittivity of 19 to 45 by axis. Each of three sites of Lu had its own search through the charges. The numbers here are for the site Lu2, on which the defect costs least in PBEsol at a charge of −3. Of the four sites that Lu has, only three were calculated.", "The band edges are HSE06's, by our DFT code, 5.0 eV apart. Aligned by the mean electrostatic potential, HSE06's valence-band top lies 0.93 eV below r²SCAN's, and its conduction-band bottom 0.14 eV above r²SCAN's, whose gap is 3.92 eV with the supercell's settings. Unless it is said below, a deep level stays put while those edges move, so its depth changes by that edge's shift.", "The defect's levels aren't settled, since r²SCAN puts Lu's 4f levels so high that they make much of the valence-band top, and would take a hole that belongs elsewhere.", "What follows is what came out all the same, and none of it is settled. As the Fermi level rises through the gap, the defect's charge goes from +3 to +2, then +1, then −2, then −3. (+3/+2) lies 0.27 eV above the valence-band top and 4.72 eV below the conduction-band bottom. (+2/+1) lies 0.48 eV above the valence-band top and 4.52 eV below the conduction-band bottom. (+1/−2) lies 1.31 eV above the valence-band top and 3.68 eV below the conduction-band bottom. It takes more than one electron at once (negative U), and there the charge 0 lies 0.02 eV higher and −1 lies 0.39 eV higher. (−2/−3) lies 1.55 eV above the valence-band top and 3.44 eV below the conduction-band bottom.", "At a charge of −3, one Ba atom nearby moves 1.1 Å towards the site, and then has 6 O at 2.64 to 3.08 Å. At a charge of −2, with one unpaired electron and 45% of the atoms' spin on four O, one Ba atom nearby moves 1.0 Å towards the site, and then has 6 O at 2.69 to 3.09 Å. At a charge of +1, one O atom nearby moves 2.1 Å, into the empty site, and then has 2 O at 1.48 Å. At a charge of +2, with one unpaired electron and 85% of the atoms' spin on two O, one O atom nearby moves 2.4 Å, into the empty site, and then has 1 O at 1.36 Å, while one other O atom moves 2.1 Å, and 4 atoms have between them formed 2 O–O bonds of 1.36 to 1.50 Å. At a charge of +3, one O atom nearby moves 2.5 Å, into the empty site, and then has 1 O at 1.36 Å, while one other O atom moves 1.9 Å, and 4 atoms have between them formed 2 O–O bonds of 1.36 to 1.45 Å.", "At a charge of −1 it can rearrange, but the best such structure that was found misses being stable by 0.39 eV where it comes nearest: one O atom nearby moves 1.4 Å, and then has 1 O at 1.52 Å.", "Formation energy, not settled: 1.04 eV with the Fermi level in mid-gap (2.30 eV at the valence-band top and −6.45 eV at the conduction-band bottom), under the conditions of growth that favour the defect most, with a chemical potential, counted from the element at 0 K, of −8.16 eV for Lu, in equilibrium with O₂ gas at 1000 K and 1 bar and solid BaO from the Materials Project. Under the conditions that favour it least, it costs 7.07 eV more. Where the energy is below zero, the defect would form until it had moved the Fermi level.", "At a charge of −2 the defect can capture an electron from the conduction-band bottom, which frees 3.44 eV. Its luminescence isn't settled, since its levels aren't, so these numbers are only for information. The atoms then move, by 2.3 amu^½ Å in mass-weighted distance, and give 0.37 eV to phonons, so the emission peaks at 3.07 eV. Of that relaxation, 0.25 eV is the correction for the cell's size, mostly for the ions' polarisation beyond it. The motion and its forces are only those within the cell. By the forces that set off that motion, the phonons' mean energy is 45 meV, and so the Huang–Rhys factor is 8.1. That makes the band 0.30 eV wide at half its height in the cold, and 0.36 eV at 300 K. The two states' parabolas cross 6.4 eV up, which is the classical barrier to capture without light. Any error in HSE06's gap passes into these energies.", "At a charge of −1 or above, the vacancy's holes can bond the anions around it in many ways. So further starting structures brought those anions together, or moved one towards the empty site. The most promising new structures, if any, were also relaxed in r²SCAN, and count where it finds them clearly lower. A still lower one isn't ruled out. That near the valence-band top, and at so high a charge, (+3/+2) may not lie in the gap at all, given the error of the correction for the cell's size.", "The levels on the other sites are only for information, and are from r²SCAN's energies, counted from HSE06's valence-band top. On Lu4 it costs 0.03 eV more in mid-gap, and has (+3/+1) at 0.42 eV; (+1/−1) at 1.13 eV; (−1/−2) at 1.32 eV; (−2/−3) at 1.48 eV, though that isn't settled. On Lu1 it costs 0.05 eV more in mid-gap, and has (+3/+1) at 0.54 eV; (+1/−1) at 1.19 eV; (−1/−2) at 1.27 eV; (−2/−3) at 1.47 eV, though that isn't settled. On Lu4 and Lu1 the levels aren't settled, since r²SCAN puts Lu's 4f levels so high that they make much of the valence-band top, and would take a hole that belongs elsewhere. So a lower state on another site may have been missed."]}, "run_times": {"this_property": ["Our DFT code, r²SCAN single point (16 atoms, 49 k-points): 20 s on 4 vCPUs (Intel Xeon Platinum 8124M).", "Our DFT code, HSE06 single point with band energies (16 atoms, 25 k-points, bands at 5 k-points): 68 s on 16 vCPUs (AMD EPYC).", "Our DFT code, r²SCAN single point with band energies (16 atoms, 81 k-points, bands at 4 k-points): 38 s on 4 vCPUs (Intel Xeon Platinum 8175M).", "Our DFT code, r²SCAN DFPT Γ-point phonons, permittivity and Born charges with their ground state (16 atoms, 49 k-points, further k-points of its own for the field's response): 44 s on 16 vCPUs (AMD EPYC).", "pydefect, finite-size charge corrections, 159 runs: 1 to 5 s each on 4 vCPUs, summing to 6.5 min.", "Its runs, timed or not, include those on the perfect crystal, and any on an element, but not those behind its hull of competing phases."]}}